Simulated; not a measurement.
{"formula": "Fe4CuZn5", "space_group": "P4/mmm", "property": "plasma frequency and Fermi velocity", "method": {"name": "r²SCAN", "program": "The DFT code and BoltzTraP2 26.3.1", "known_error": "In our tests on 28 metals, its plasma frequencies missed the measured ones by 13% in the median and were mostly too high, most of all in the magnets Fe and FeSn, at 1.7 and 2.6 times the measured."}, "notes": ["BoltzTraP2 interpolated the bands from 1624 irreducible k-points. The sums over the Fermi surface are at 300 K, without spin–orbit coupling. The plasma frequency is Drude's, unscreened. All electrons are taken to have one mean free path λ, which isn't calculated. Correlations that make electrons heavier are left out.", "These are the figures of the magnetic order that is given, and can change much with that order.", "The remaining notes are on the crystal's structure and ground state.", "r²SCAN puts the magnetic metals Cr, Fe and Co too low in energy beside many of their compounds, so one that has been made can seem unstable, most of all where that element is among its competing phases.", "r²SCAN can give a metal moments that are too large, or that the real one lacks, and can choose the wrong order."], "caution": "The crystal's structure or ground state is in some doubt; see the notes after the results.", "values": {"plasma_frequency_eV": 4.73, "rms_fermi_velocity_1e5_m_per_s": 5.22, "resistivity_times_mean_free_path_1e-16_ohm_m2": 12.4, "lowest_plasma_frequency_eV": 2.97, "highest_plasma_frequency_eV": 5.4, "resistivity_times_mean_free_path_along_best_axis_1e-16_ohm_m2": 9.9, "resistivity_times_mean_free_path_along_worst_axis_1e-16_ohm_m2": 25.3}, "structure": {"cell": {"a": 2.552, "c": 19.193}, "sites": [["Fe", "2g", 0, 0, 0.1979], ["Fe", "2g", 0, 0, 0.3994], ["Cu", "1a", 0, 0, 0], ["Zn", "1d", 0.5, 0.5, 0.5], ["Zn", "2h", 0.5, 0.5, 0.0981], ["Zn", "2h", 0.5, 0.5, 0.2988]], "relaxed_in": "r²SCAN", "starting_structure": "a calculated one from the Alexandria database"}, "ground_state": {"method": "r²SCAN", "program": "dft", "energy_above_hull_meV_per_atom": 22, "magnetic_order": "antiferromagnetic", "kind_of_order_is_decided_in_this_method": false}, "notes_on_the_results": {"notes": ["The plasma frequency is 5.40 eV in the ab plane and 2.97 along c, with a root mean square of 4.73. On their own k-mesh, these sums have 0.39 states per eV and atom at the Fermi level.", "The resistivity times λ is 9.90 × 10⁻¹⁶ Ω m² in the ab plane and 25.3 along c, with a harmonic mean of 12.4.", "The remaining notes are on the crystal's structure and ground state.", "The magnetic order is undecided, since the lowest states are too close to rank with confidence."]}, "run_times": {"this_property": ["r²SCAN single point with band energies, 14 runs (20 atoms, 392 k-points, spin-polarised): from 41 s (bands at 55 k-points) to 2.0 min (bands at 347 k-points) on 16 vCPUs, summing to 21 min.", "BoltzTraP2, band interpolation and Boltzmann transport, 5 runs (20 atoms, 36 bands): from 8 s (55 irreducible k-points) to 28 s (1,624 irreducible k-points) on 4 vCPUs (Intel Xeon), summing to 71 s.", "Together these used 5.7 vCPU-hours."]}}